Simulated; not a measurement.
{"formula": "Pd5Bi", "space_group": "Cmme", "property": "Bader charges", "method": {"name": "r²SCAN, with Bader's analysis of the density", "program": "our DFT code", "known_error": "In our tests on over 100 crystals, our DFT code's and VASP's mean charges of an element differed by 0.01 e in the median, and by about 0.3 e at most, in perchlorates, where our DFT code's match a calculation with all the electrons."}, "notes": ["Sites are numbered by element in the order of the structure's list, and are given only where an element's atoms differ by 0.05 e or more.", "A Bader charge is not an oxidation state: in a salt it's usually smaller, and in an alloy it also counts how the atoms share the space.", "Our own script averages the atoms' charges, and gives any maximum of the density on a bond between two like atoms of a non-metal or metalloid to those atoms.", "Electrons between the atoms, as in an electride, count as an atom's unless the density has a maximum there.", "The values leave out spin–orbit coupling."], "caution": "The crystal's structure or ground state is in some doubt; see the notes after the results.", "values": {"mean_charges_e": {"Pd": -0.14, "Bi": 0.69}, "charges_of_unlike_sites_e": {"Pd1": -0.19, "Pd2": -0.17, "Pd3": -0.1, "Pd4": -0.12}, "mean_basin_volumes_Å3": {"Pd": 16.0, "Bi": 18.3}}, "structure": {"cell": {"a": 5.729, "b": 7.899, "c": 8.686}, "sites": [["Pd", "4a", 0.25, 0, 0], ["Pd", "4g", 0, 0.25, 0.1731], ["Pd", "4g", 0, 0.25, 0.4945], ["Pd", "8l", 0.25, 0, 0.3392], ["Bi", "4g", 0, 0.25, 0.8231]], "relaxed_in": "r²SCAN", "starting_structure": "a calculated one, made by putting other elements into a structure from the Materials Project or the Crystallography Open Database and relaxing it with the learned potential PET-OMat"}, "ground_state": {"method": "r²SCAN", "program": "our DFT code", "energy_above_hull_meV_per_atom": 10, "magnetic_order": "none"}, "notes_on_the_results": {"notes": ["The remaining notes are on the crystal's structure and ground state.", "The crystal lies 10 meV per atom above another structure of this formula, one from Alexandria in space group C2/m."]}, "run_times": {"this_property": ["Our DFT code, r²SCAN single point with Bader charges (12 atoms, 500 k-points): 19 s on 16 vCPUs (Intel Xeon)."]}}